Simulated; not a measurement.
{"series": "Al adatoms at steps of Re", "what_changes": "the step", "about": "These values are gathered from the members' own records, and the series may have further members that aren't given here. A pair of members is compared in the methods that have both. The methods disagree on it if two put it in opposite orders, each by more than any stated margin, and it's otherwise too close to tell if one is within that margin. Signs are counted likewise. A percentage is null where the mean size is within the margin. Agreement between methods doesn't show that they're right.", "quantities": [{"quantity": "barrier for hopping along the step's foot, in eV", "methods_and_checks": ["Plane-wave PAW in the DFT code. Sites and paths were searched on a learned potential that was corrected to each member's first method, and were converged in every semilocal one, while any hybrid's values are single points. The steps lie only four to six rows apart, and wider terraces weren't tried. That, the slab's thinness and its k-mesh can each move a small value by a large part of itself. A barrier for hopping is the highest saddle on the lowest route that was found from the adatom's lowest site to a copy of it, less that site's energy. Against 5 measured barriers along steps, r²SCAN+rVV10's median error is 35% (0.27 eV), and against 10 measured Ehrlich–Schwoebel barriers it is 0.15 eV (120% of their mean size), with 0.68 eV the worst. PBEsol's are 39% and 136%, and RPBE's 30% and 98%. Always guessing the median measured value would err by 18% and 0.05 eV (44%), so both miss our marks. It was noticed afterwards that one measured descent probably counts from a trap at the step's brink. Counted so, r²SCAN+rVV10's median error falls to 0.10 eV (85%), which still misses. Real steps have kinks, at which descent can be easier."], "members": [{"member": "a B step (with a triangular microfacet) of Re(0001)", "r²SCAN+rVV10": 0.371, "PBEsol": 0.346, "RPBE": 0.321}, {"member": "an A step (with a square microfacet) of Re(0001)", "r²SCAN+rVV10": 0.62, "PBEsol": 0.604, "RPBE": 0.584}], "agreement": {"margin": 0.02, "all methods": {"on_each_member's_sign": {"agree": 2, "disagree": 0}, "on_each_pair's_order": {"agree": 1, "disagree": 0}}, "PBEsol against r²SCAN+rVV10": {"on_each_member's_sign": {"agree": 2, "disagree": 0}, "on_each_pair's_order": {"agree": 1, "disagree": 0}, "mean_difference": -0.0205, "mean_absolute_difference_as_percent_of_the_mean_size": 4.1, "mean_absolute_difference_in_changes_between_members_as_percent_of_their_mean_size": 3.6}, "RPBE against r²SCAN+rVV10": {"on_each_member's_sign": {"agree": 2, "disagree": 0}, "on_each_pair's_order": {"agree": 1, "disagree": 0}, "mean_difference": -0.043, "mean_absolute_difference_as_percent_of_the_mean_size": 8.7, "mean_absolute_difference_in_changes_between_members_as_percent_of_their_mean_size": 5.6}}}, {"quantity": "Ehrlich–Schwoebel barrier, by a hop, in eV", "methods_and_checks": ["Plane-wave PAW in the DFT code. Sites and paths were searched on a learned potential that was corrected to each member's first method, and were converged in every semilocal one, while any hybrid's values are single points. The steps lie only four to six rows apart, and wider terraces weren't tried. That, the slab's thinness and its k-mesh can each move a small value by a large part of itself. An Ehrlich–Schwoebel barrier is the descent's saddle less that of the terrace's hop. Against 5 measured barriers along steps, r²SCAN+rVV10's median error is 35% (0.27 eV), and against 10 measured Ehrlich–Schwoebel barriers it is 0.15 eV (120% of their mean size), with 0.68 eV the worst. PBEsol's are 39% and 136%, and RPBE's 30% and 98%. Always guessing the median measured value would err by 18% and 0.05 eV (44%), so both miss our marks. It was noticed afterwards that one measured descent probably counts from a trap at the step's brink. Counted so, r²SCAN+rVV10's median error falls to 0.10 eV (85%), which still misses. Real steps have kinks, at which descent can be easier."], "members": [{"member": "a B step (with a triangular microfacet) of Re(0001)", "RPBE": 0.317}, {"member": "an A step (with a square microfacet) of Re(0001)", "r²SCAN+rVV10": 0.282, "PBEsol": 0.293, "RPBE": 0.224}]}, {"quantity": "Ehrlich–Schwoebel barrier, by exchange, in eV", "methods_and_checks": ["Plane-wave PAW in the DFT code. Sites and paths were searched on a learned potential that was corrected to each member's first method, and were converged in every semilocal one, while any hybrid's values are single points. The steps lie only four to six rows apart, and wider terraces weren't tried. That, the slab's thinness and its k-mesh can each move a small value by a large part of itself. An Ehrlich–Schwoebel barrier is the descent's saddle less that of the terrace's hop. Against 5 measured barriers along steps, r²SCAN+rVV10's median error is 35% (0.27 eV), and against 10 measured Ehrlich–Schwoebel barriers it is 0.15 eV (120% of their mean size), with 0.68 eV the worst. PBEsol's are 39% and 136%, and RPBE's 30% and 98%. Always guessing the median measured value would err by 18% and 0.05 eV (44%), so both miss our marks. It was noticed afterwards that one measured descent probably counts from a trap at the step's brink. Counted so, r²SCAN+rVV10's median error falls to 0.10 eV (85%), which still misses. Real steps have kinks, at which descent can be easier."], "members": [{"member": "a B step (with a triangular microfacet) of Re(0001)", "RPBE": 0.797}, {"member": "an A step (with a square microfacet) of Re(0001)", "r²SCAN+rVV10": 0.375, "PBEsol": 0.48, "RPBE": 0.373}]}, {"quantity": "energy at the step's foot, from the terrace, in eV", "methods_and_checks": ["Plane-wave PAW in the DFT code. Sites and paths were searched on a learned potential that was corrected to each member's first method, and were converged in every semilocal one, while any hybrid's values are single points. The steps lie only four to six rows apart, and wider terraces weren't tried. That, the slab's thinness and its k-mesh can each move a small value by a large part of itself. It is negative where the step's foot binds the adatom more strongly than the terrace does. It wasn't checked against measurements."], "members": [{"member": "a B step (with a triangular microfacet) of Re(0001)", "RPBE": -0.583}, {"member": "an A step (with a square microfacet) of Re(0001)", "RPBE": -0.987}]}, {"quantity": "adsorption energy at the step's foot, in eV", "methods_and_checks": ["Plane-wave PAW in the DFT code. Sites and paths were searched on a learned potential that was corrected to each member's first method, and were converged in every semilocal one, while any hybrid's values are single points. The steps lie only four to six rows apart, and wider terraces weren't tried. That, the slab's thinness and its k-mesh can each move a small value by a large part of itself. An adsorption energy is from the clean slab and the free atom, and is negative where the atom binds. Against 26 measured adsorption energies of metal atoms, nearly all on metals, r²SCAN+rVV10's median error is 26% (0.53 eV; always guessing the measured median gives 15%), and it binds too strongly in 21. That misses our mark of 10%."], "members": [{"member": "a B step (with a triangular microfacet) of Re(0001)", "r²SCAN+rVV10": -4.747, "PBEsol": -4.791, "RPBE": -3.967}, {"member": "an A step (with a square microfacet) of Re(0001)", "r²SCAN+rVV10": -5.172, "PBEsol": -5.183, "RPBE": -4.366}], "agreement": {"margin": 0.02, "all methods": {"on_each_member's_sign": {"agree": 2, "disagree": 0}, "on_each_pair's_order": {"agree": 1, "disagree": 0}}, "PBEsol against r²SCAN+rVV10": {"on_each_member's_sign": {"agree": 2, "disagree": 0}, "on_each_pair's_order": {"agree": 1, "disagree": 0}, "mean_difference": -0.0275, "mean_absolute_difference_as_percent_of_the_mean_size": 0.6, "mean_absolute_difference_in_changes_between_members_as_percent_of_their_mean_size": 7.8}, "RPBE against r²SCAN+rVV10": {"on_each_member's_sign": {"agree": 2, "disagree": 0}, "on_each_pair's_order": {"agree": 1, "disagree": 0}, "mean_difference": 0.793, "mean_absolute_difference_as_percent_of_the_mean_size": 16.0, "mean_absolute_difference_in_changes_between_members_as_percent_of_their_mean_size": 6.1}}}]}